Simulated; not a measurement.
{"formula": "Nd3Ni6Ga2", "space_group": "Im-3m", "property": "Bader charges", "method": {"name": "r²SCAN, with Bader's analysis of the density", "program": "our DFT code", "known_error": "In our tests on ten compounds of lanthanides with 4f in the core, our DFT code's charge on the lanthanide was 0.03 to 0.08 e higher than VASP's, and no other element's differed by more."}, "notes": ["A Bader charge is not an oxidation state: in a salt it's usually smaller, and in an alloy it also counts how the atoms share the space.", "Our own script averages the atoms' charges, and gives any maximum of the density on a bond between two like atoms of a non-metal or metalloid to those atoms.", "Electrons between the atoms, as in an electride, count as an atom's unless the density has a maximum there.", "The remaining notes are on the crystal's structure and ground state.", "Nd is calculated as trivalent, with its 4f electrons held in the core, so their moment and levels are left out. Its PAW file is pslibrary's, regenerated with an added f projector that was set by agreement with VASP."], "values": {"mean_charges_e": {"Nd": 1.19, "Ni": -0.49, "Ga": -0.29}, "mean_basin_volumes_Å3": {"Nd": 20.6, "Ni": 14.3, "Ga": 16.9}, "electrons_outside_the_atoms_per_formula_unit": 0.06}, "structure": {"cell": {"a": 8.999}, "sites": [["Nd", "12e", 0.2915, 0, 0], ["Ni", "24h", 0, 0.3345, 0.3345], ["Ga", "8c", 0.25, 0.25, 0.25]], "relaxed_in": "r²SCAN", "starting_structure": "a calculated one from the Materials Project"}, "ground_state": {"method": "r²SCAN", "program": "our DFT code", "energy_above_hull_meV_per_atom": 15, "magnetic_order_without_4f_moments": "none"}, "notes_on_the_results": {"notes": ["The density has maxima away from the nuclei, whose 0.06 electrons per formula unit belong to no atom."]}, "run_times": {"this_property": ["Our DFT code, r²SCAN single point with Bader charges (22 atoms, 7×7×7 k-mesh): 78 s on 4 vCPUs (AMD EPYC)."]}}